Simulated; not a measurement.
{"formula": "CoPd3", "space_group": "R-3m", "property": "optical response and colour of a metal", "method": {"name": "r²SCAN", "program": "dft", "known_error": "In our tests on 21 metals, its reflectance near 633 nm missed the measured one by 4 percentage points in the median, but by 19 to 28 in copper, TiN and AuAl₂, and in an earlier test by 38 in VN."}, "notes": ["The spectrum is that of independent particles, without local fields or spin–orbit coupling. The free electrons' damping isn't calculated, but taken as 0.1 eV. The transitions between bands are smeared by 0.1 eV, and their lifetimes, which would smooth peaks and dips, are left out.", "A reflectance is a flat surface's at normal incidence, and the colour is that of its mirror reflection in daylight. They and ε are means over polarisations. The film is free-standing and has that mean ε, and the sunlight is AM1.5G. The sphere is far smaller than the wavelength, and a value for a range is a mean over photon energy.", "These are the figures of the magnetic order that is given, and can change much with that order. The plasma energy and colour can be far off if the moments are false.", "The lowest plasmon is taken as the first energy at which ε₁ rises through zero with an ε₂ under 2, or under 5 if that zero is sharp. The strongest peak of energy loss can lie far higher.", "The remaining notes are on the crystal's structure and ground state.", "r²SCAN puts the magnetic metals Cr, Fe and Co too low in energy beside many of their compounds, so one that has been made can seem unstable, most of all where that element is among its competing phases.", "r²SCAN can give a metal moments that are too large, or that the real one lacks, and can choose the wrong order."], "caution": "The crystal's structure or ground state is in some doubt; see the notes after the results.", "structure": {"cell": {"a": 2.718, "c": 26.373}, "sites": [["Co", "3a", 0, 0, 0], ["Pd", "3b", 0, 0, 0.5], ["Pd", "6c", 0, 0, 0.2552]], "relaxed_in": "r²SCAN", "starting_structure": "a guess, made by putting other elements into another crystal's structure, and relaxing or resizing it with learned potentials"}, "values": {"unscreened_plasma_energy_of_free_electrons_eV": 6.37, "least_unscreened_plasma_energy_over_polarisations_eV": 5.1, "polarisation_of_plasmon_and_onset": "across c", "lowest_plasmon_eV": 7.92, "interband_onset_eV": null, "reflectance_percent": {"450 nm": 63, "550 nm": 68, "633 nm": 69, "650 nm": 69}, "permittivity_at_633_nm": {"ε1": -14, "ε2": 22}, "interband_ε2": {"0.5 eV": 78, "0.75 eV": 64, "1 eV": 44, "1.25 eV": 37, "1.5 eV": 28, "2 eV": 21, "3 eV": 12, "5 eV": 4.8}, "plasmonic_quality_−ε1/ε2_at_633_nm": 0.61, "colour_CIELAB": {"L*": 86, "a*": -1, "b*": 4, "C*": 4}, "sunlight_absorbed_by_an_opaque_piece_percent": 27, "daylight_through_a_10_nm_film_percent": 20, "width_of_hyperbolic_range_eV": 0.0, "absorption_of_a_small_sphere_in_water_um2_per_um3": {"400 to 700 nm": 15, "700 to 1350 nm": 3.1}, "mean_interband_ε2_from_800_to_2500_nm": 48}, "ground_state": {"method": "r²SCAN", "program": "dft", "energy_above_hull_meV_per_atom": 30, "magnetic_order": "ferromagnetic"}, "notes_on_the_results": {"notes": ["The free electrons' plasma energy is 6.37 eV (6.9 across c and 5.1 along c). The plasmon is given for light polarised across c, where the crystal conducts best. With the transitions between bands, the lowest plasmon lies at 7.92 eV, where that polarisation's ε₁ rises through zero and ε₂, with the free electrons' part, is 1.9. By axis, the lowest plasmons are: 7.92 eV across c and none under 8 eV along c.", "For light polarised across c, the ε₂ of the transitions between bands is already over 1 at 0.3 eV, the lowest energy that is looked at, so no onset is given. A clear window, in which it stays under 1 just above the plasmon, is looked for only where the plasmon lies under 5 eV.", "The absorption of a small sphere of it in water has no strong, clear peak between 0.5 and 5 eV, but rises to 109 μm² per μm³ by 5 eV. The sphere's plasmon needs ε₁ near −3.5 and a small ε₂.", "From 7.92 eV to 8 eV, the highest that is looked at, ε₁ is negative for one polarisation and positive for another. But to count as hyperbolic it has to be larger in size than ε₂ in both, and no such range is 0.05 eV wide. Within that stretch it comes nearest at 7.99 eV, where ε is 0.07 + 1.9i across c and −0.20 + 2.0i along c.", "The remaining notes are on the crystal's structure and ground state.", "Another structure of this formula, one from Alexandria in space group P4/mmm, lies 26 meV per atom below the crystal."]}, "run_times": {"this_property": ["r²SCAN single point with independent-particle optics (4 atoms, 5,400 k-points, 39 empty bands, spin-polarised): 3.0 min on 16 vCPUs (AMD EPYC)."]}}